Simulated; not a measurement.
{"formula": "LiAlSn", "space_group": "F-43m", "property": "effective masses", "method": {"name": "r²SCAN without spin–orbit coupling or phonons, as the bare bands' conductivity masses, averaged over each edge's carriers at 300 K", "program": "The DFT code and BoltzTraP2 26.3.1", "known_error": "In our tests against HSE06 with spin–orbit coupling, r²SCAN's mean masses were 8% off for the electrons of 12 semiconductors and 13% off for the holes of nine, which were mostly too light."}, "notes": ["The distance to the next band is the least at one k-point, among the states within 0.1 eV of the edge.", "Spin–orbit coupling on its heavy atoms can change the masses markedly.", "Spin–orbit coupling splits a degenerate valence top, and in our tests on nine cubic crystals made the holes' density-of-states mass 1.8 times lighter.", "The remaining notes are on the crystal's structure and ground state.", "With spin–orbit coupling a gap in r²SCAN is usually too narrow, so it needn't be nearer the real one than the gap without."], "caution": "Some of these results are doubtful; see the notes after them.", "values": {"electron_mass_mₑ": 0.33, "electron_density_of_states_mass_mₑ": 0.91, "effective_density_of_conduction_states_at_300_K_per_cm3": 2.2e+19, "conduction_bottom_at": "X", "distance_to_the_next_conduction_band_eV": 0.26, "hole_mass_mₑ": 0.16, "hole_density_of_states_mass_mₑ": 0.74, "effective_density_of_valence_states_at_300_K_per_cm3": 1.6e+19, "valence_top_at": "Γ", "distance_to_the_next_valence_band_eV": 0.0}, "structure": {"cell": {"a": 6.411}, "sites": [["Li", "4a", 0, 0, 0], ["Al", "4b", 0.5, 0.5, 0.5], ["Sn", "4c", 0.25, 0.25, 0.25]], "relaxed_in": "r²SCAN", "starting_structure": "a calculated one from the Alexandria database"}, "ground_state": {"method": "r²SCAN", "program": "dft", "energy_above_hull_meV_per_atom": 0, "magnetic_order": "none"}, "notes_on_the_results": {"notes": ["Three bands meet at the valence top, to within 5 meV.", "A check of the slopes at some points suggests that the interpolation makes the holes about 8% too light.", "The remaining notes are on the crystal's structure and ground state.", "In r²SCAN, a gap as narrow as this crystal's is often half the real one, or less."]}, "run_times": {"this_property": ["r²SCAN single point with band energies, 6 runs (3 atoms, 7×7×7 k-mesh): from 5 s (bands at 35 k-points) to 11 s (bands at 320 k-points) on 4 vCPUs (Intel Xeon), summing to 48 s.", "BoltzTraP2, band interpolation and Boltzmann transport (3 atoms, 5 bands, 632 irreducible k-points): 38 s on 4 vCPUs (AMD EPYC).", "Together these used 5.7 vCPU-minutes."]}}